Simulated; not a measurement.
{"formula": "RhSe2", "space_group": "Pa-3", "property": "relaxed structure and ground state", "method": {"name": "rVV10", "program": "VASP 6.6.1", "in_general": "The crystal is relaxed with density functional theory in VASP, a plane-wave PAW code, using rVV10, a nonlocal van der Waals functional, with spin. DFT starts from a learned potential's guess (PET-MAD or PET-OMat) where that lies near the starting structure, and from the starting structure too where the guess goes far. A few collinear magnetic orders are tried wherever a moment survives, and the relaxation keeps the starting symmetry unless such an order lowers it. All this is at 0 K, for perfectly ordered crystals, without zero-point energy, spin–orbit coupling or a Hubbard U. VASP gives the energies, forces and stresses, and our own optimiser moves the atoms and the cell, with the stress corrected for the finite cutoff."}, "values": {"volume_Å3_per_atom": 19.59, "density_g_per_cm3": 7.37, "formation_energy_eV_per_atom": -0.364, "band_gap_eV": 0.0, "magnetic_order": "none"}, "structure": {"cell": {"a": 6.172}, "sites": [["Rh", "4a", 0, 0, 0], ["Se", "8c", 0.3779, 0.3779, 0.3779]], "relaxed_in": "rVV10", "starting_structure": "a calculated one from the Materials Project", "before_relaxation": {"space_group": "Pa-3", "cell": {"a": 6.05}, "sites": [["Rh", "4a", 0, 0, 0], ["Se", "8c", 0.3773, 0.3773, 0.3773]]}}, "notes_on_the_results": {"notes": ["Relaxed RhSe₂: space group Pa-3, 12 atoms in the primitive cell, 19.59 Å³ per atom, 7.37 g/cm³", "Neighbours: Rh has 6 Se at 2.56 Å [RhSe₆ octahedron, angles 85 to 95°]. Se has 3 Rh at 2.56 Å and 1 Se at 2.61 Å.", "Formation energy: −0.364 eV per atom, from fcc Rh (space group Fm-3m) and trigonal Se (space group P3_121).", "Magnetism: no moments. No lower state came from starting with parallel spins.", "Band gap (rVV10): none, so it is a metal. The density of states at the Fermi level, averaged over about 0.1 eV, is 0.76 per eV per atom."]}, "run_times": {"this_calculation": ["VASP, rVV10 single point, 4 runs (12 atoms): from 29 s (5×5×5 k-mesh, light settings) to 69 s (5×5×5 k-mesh, spin-polarised, light settings) on 16 vCPUs, summing to 3.4 min.", "The learned potential PET-OMat, finite-difference Hessian to precondition DFT's relaxation (12 atoms): 8 s on 4 vCPUs (AMD EPYC).", "VASP, rVV10 relaxation (12 atoms, 5×5×5 k-mesh, 3 steps): 1.7 min on 16 vCPUs (AMD EPYC).", "VASP, rVV10 single point with band energies (12 atoms, 250 k-points, bands at 35 k-points): 2.3 min on 16 vCPUs (AMD EPYC).", "Together these used 2.0 vCPU-hours."]}}